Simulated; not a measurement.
{"formula": "Ba2CeSnS6", "space_group": "P2_1/c", "property": "electric field gradients and quadrupole couplings", "method": {"name": "r²SCAN+rVV10", "program": "dft", "known_error": "In our tests on 74 crystals, 83 quadrupole couplings of various elements lay typically 10% from the measured ones, and within 25% four times in five, though small ones can be far off."}, "notes": ["The gradients are for atoms at rest. Vzz is the tensor's principal value of largest size. A coupling is the size of eQVzz/h, for the isotope's tabulated quadrupole moment Q (Stone, IAEA, INDC(NDS)-0833, 2021). A site's number counts its element's sites in the structure's order.", "Spin–orbit coupling is left out, which can move the gradients at and beside Ce and Sn. In our tests it moved some heavy elements' by next to nothing, and Bi's in Bi₂Se₃ by over half.", "The remaining notes are on the crystal's structure and ground state.", "r²SCAN leaves the 4f electron of trivalent Ce at the Fermi level, which can make an insulator a metal. A partly filled 4f shell has several states in r²SCAN, and a calculation can end in one that is up to 0.1 eV per atom above the lowest.", "The gap in r²SCAN+rVV10 is typically 20 to 30% too narrow, by our tests."], "caution": "Some of these results are doubtful; see the notes after them.", "structure": {"cell": {"a": 7.117, "b": 7.283, "c": 12.396, "beta": 124.71}, "sites": [["Ba", "4e", 0.2666, 0.0585, 0.7516], ["Ce", "2a", 0, 0, 0], ["Sn", "2d", 0.5, 0, 0.5], ["S", "4e", 0.1816, 0.0078, 0.2568], ["S", "4e", 0.2508, 0.6979, 0.0397], ["S", "4e", 0.3416, 0.2112, 0.0386]], "relaxed_in": "r²SCAN+rVV10", "starting_structure": "a calculated one from the Alexandria database"}, "values": {"sites": {"Ba": {"Vzz_1e21_V_per_m2": -4.17, "asymmetry": 0.85, "isotope": "137Ba", "quadrupole_coupling_size_MHz": 23.8, "highest_NQR_line_MHz": 13.2}, "Ce": {"Vzz_1e21_V_per_m2": 1.37, "asymmetry": 0.26}, "Sn": {"Vzz_1e21_V_per_m2": 1.2, "asymmetry": 0.68}, "S1": {"Vzz_1e21_V_per_m2": 8.29, "asymmetry": 0.03, "Vzz_axis": "towards a neighbouring Sn", "isotope": "33S", "quadrupole_coupling_size_MHz": 13.9, "highest_NQR_line_MHz": 6.95}, "S2": {"Vzz_1e21_V_per_m2": 8.58, "asymmetry": 0.23, "Vzz_axis": "towards a neighbouring Sn", "isotope": "33S", "quadrupole_coupling_size_MHz": 14.4, "highest_NQR_line_MHz": 7.26}, "S3": {"Vzz_1e21_V_per_m2": 8.13, "asymmetry": 0.26, "Vzz_axis": "towards a neighbouring Sn", "isotope": "33S", "quadrupole_coupling_size_MHz": 13.6, "highest_NQR_line_MHz": 6.89}}}, "ground_state": {"method": "r²SCAN+rVV10", "program": "dft", "energy_above_hull_meV_per_atom": 45, "magnetic_order": "none"}, "notes_on_the_results": {"notes": ["By Löwdin's projections, S1's p orbital along the axis of Vzz holds 1.39 electrons, and the two across it 1.65 each on average; S2's p orbital along the axis of Vzz holds 1.39 electrons, and the two across it 1.65 each on average; S3's p orbital along the axis of Vzz holds 1.40 electrons, and the two across it 1.64 each on average. These counts move charge from anions to cations, so they compare only between sites with like neighbours, and to about 0.03 electron. In our tests such counts followed large changes of a gradient, but not always those of about 10%.", "Where the asymmetry is near 1, Vzz's sign and axis say little.", "The remaining notes are on the crystal's structure and ground state.", "Its Ce comes out tetravalent, with no moment, which is doubtful in a compound without N, O, F or Cl: in our tests Ce was trivalent in all 30 such compounds that had a gap and a measured structure, though most of their formulas ask for that. So the real crystal, if it exists, may have moments on Ce, and then a narrower gap or none, whatever the method's usual error."]}, "run_times": {"this_property": ["r²SCAN+rVV10 single point with electric field gradients (20 atoms, 72 k-points): 58 s on 16 vCPUs (Intel Xeon).", "r²SCAN+rVV10 single point (20 atoms, 72 k-points): 47 s on 16 vCPUs (Intel Xeon).", "Together these used 28 vCPU-minutes."]}}